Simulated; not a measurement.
{"subject": "Segregation of C to the coincidence interface of Ir(111) with Al-terminated α-Al2O3(0001)", "series": ["Guests at the coincidence interface of Ir(111) with Al-terminated α-Al2O3(0001), in which the guest changes", "C at the interfaces of Ir (fcc), in which the other material or the faces that meet changes"], "method": "Plane-wave PAW r²SCAN, at a cutoff of 570 eV, with no spin–orbit coupling, zero-point energy or entropy. The periodic cell has 152 sites and one guest for every 0.77 nm² of the interface, 9.4 Å from its images. Its size is fixed, and its second interface, whose atoms are held, is 13.1 Å away across the Ir. The learned potential PET-MAD proposed forms at the interface from 47 starts. r²SCAN relaxed 10 of those forms, mostly the likeliest to be lowest. The perfect crystal, in a cell of 108 sites, was searched likewise. The starts had the guest both on sites and in holes, and an atom that it replaces goes to the perfect crystal. A guest beside a vacancy wasn't tried, and a large one may lie lower there. Nor was it tried on the sites of the Al2O3 or inside that, where it may lie lower. Relaxations ran to 0.015 eV/Å, looser than the program's default, on 6 k-points with a Gaussian smearing of 0.25 eV. Each energy is a single point on 36 k-points, at a smearing of 0.15 eV, with a search for lower electronic states, extrapolated to no smearing. In those the program solves a few k-points and interpolates to the rest, which isn't its default, and the search's trials take a coarser mesh. The other cells' meshes are about as dense. The other methods are such single points on r²SCAN's lowest structures, scaled to their own volume of Ir: PBEsol (510 eV, lengths × 0.9959) and RPBE (510 eV, lengths × 1.011). Neighbours are an element's atoms up to 1.25 times as far as its nearest. A segregation energy is a form's energy less that of the guest's lowest form in the perfect crystal, so a negative one means that the interface binds it. Whether the guest would dissolve or precipitate isn't tested.", "known_errors": "In our tests on 6 cases at interfaces, twice the area moved the lowest segregation energy by 0.04 eV on average (8% of the mean size, and at most 0.11 eV), and the change in the work of separation by 0.07 eV on average (8% of the mean size, and at most 0.18 eV). Harder searches on other potentials found a form over 0.05 eV lower, in the bulk or at the interface, in none of 20 random cases, and on the faces in 4 of 20. None of those tests had a compound wire or SiO2. ", "lab_check": "Too few measurements could be compared to pass or fail our segregation energies at interfaces. Against the only one, a loosely measured enthalpy at Al's interface with Al₂O₃, r²SCAN bound the guest too weakly, by 57% of the measured size.", "clean_interface": {"method": "r²SCAN", "surface_cells_of_wire_and_partner": [3, 1], "angle_between_their_shortest_lattice_vectors_deg": 30.0, "wire_strain_percent": 0, "partner_principal_strains_percent": [-1.1, -1.1], "wire_thickness_A": 13.1, "partner_thickness_A": 9.6, "wire_atoms_in_a_full_layer": 12, "wire_atoms_added_at_the_interface": 0, "wires_outer_layers": [{"atoms": 12, "spacing_from_the_partners_first_layer_A": 2.04}], "pairs_across_the_interface": {"Ir-Al": {"shortest_A": 2.61, "within_3.14_A": {"pairs_per_nm2": 15.6, "mean_A": 2.61}}, "Ir-O": {"shortest_A": 2.55}}, "work_of_separation_J_m2": 1.23, "work_of_parting_one_layer_within_the_wire_J_m2": 4.98, "found_by": "learned potentials' searches over translations and the number of the wire's atoms, with the lowest forms relaxed in r²SCAN. The orientation and termination were chosen, and the interface was kept sharp.", "works_between_the_materials": "They're of this form in a slab with the oxide's far face bare, since a second interface raises them."}, "in_the_perfect_crystal": [{"form": "interstitial", "r²SCAN": {"nearest_site_of_the_clean_cell_A": 1.92, "guest_to_neighbours_A": {"Ir": [2.03, 2.03, 2.03, 2.03, 2.03, 2.03]}, "guest_Voronoi_volume_A3": 8.4, "largest_move_of_the_host_A": 0.11, "guest_Bader_charge_e": -0.67}}, {"form": "off its site, with one Ir site left empty 1.9 Å away", "r²SCAN": {"site_without_the_guest": {"neighbours": "12 Ir at a mean 2.72 Å", "Voronoi_volume_A3": 14.2}, "guest_off_that_site_A": 1.86, "guest_to_neighbours_A": {"Ir": [1.99, 1.99, 1.99, 1.99, 2.05]}, "guest_Voronoi_volume_A3": 11.3, "largest_move_of_the_host_A": 0.08, "guest_Bader_charge_e": -0.59, "above_the_lowest_eV": 0.56}}], "at_the_interface": [{"form": "interstitial, 2.4 Å from the plane", "such_places_per_nm2": 15.62, "r²SCAN": {"nearest_site_of_the_clean_cell_A": 1.4, "guest_to_neighbours_A": {"Ir": [1.83, 1.93, 1.93, 1.93]}, "guest_Voronoi_volume_A3": 10.1, "largest_move_of_the_host_A": 0.43, "guest_Bader_charge_e": -0.47}}, {"form": "interstitial, 0.3 Å from the plane", "such_places_per_nm2": 5.21, "r²SCAN": {"nearest_site_of_the_clean_cell_A": 1.69, "guest_to_neighbours_A": {"Ir": [1.88, 1.88, 1.88]}, "guest_Voronoi_volume_A3": 10.6, "largest_move_of_the_host_A": 0.23, "guest_Bader_charge_e": -0.42, "segregation_energy_eV": -0.19}}, {"form": "off its site, 2.1 Å from the plane, with one Ir site (the tightest) left empty 2.0 Å away", "such_places_per_nm2": 5.21, "r²SCAN": {"site_without_the_guest": {"neighbours": "12 Ir at a mean 2.71 Å", "Voronoi_volume_A3": 14.0}, "guest_off_that_site_A": 2.0, "guest_to_neighbours_A": {"Ir": [1.97, 1.98, 1.99, 1.99, 2.01]}, "guest_Voronoi_volume_A3": 10.9, "largest_move_of_the_host_A": 0.18, "guest_Bader_charge_e": -0.57, "segregation_energy_eV": -0.17}}, {"form": "interstitial, 2.0 Å from the plane", "such_places_per_nm2": 15.62, "r²SCAN": {"nearest_site_of_the_clean_cell_A": 1.87, "guest_to_neighbours_A": {"Ir": [2.01, 2.01, 2.02, 2.04, 2.09, 2.1]}, "guest_Voronoi_volume_A3": 8.5, "largest_move_of_the_host_A": 0.18, "guest_Bader_charge_e": -0.63, "segregation_energy_eV": -0.15}}, {"form": "interstitial, 0.3 Å from the plane", "such_places_per_nm2": 5.21, "r²SCAN": {"nearest_site_of_the_clean_cell_A": 1.69, "guest_to_neighbours_A": {"Ir": [1.88, 1.88, 1.88], "O": [2.55, 2.55, 2.56]}, "guest_Voronoi_volume_A3": 10.4, "largest_move_of_the_host_A": 0.24, "guest_Bader_charge_e": -0.37, "segregation_energy_eV": -0.14}}, {"form": "interstitial, 0.5 Å from the plane", "such_places_per_nm2": 15.62, "r²SCAN": {"nearest_site_of_the_clean_cell_A": 1.55, "guest_to_neighbours_A": {"Ir": [1.85, 1.87, 1.87], "Al": [2.25]}, "guest_Voronoi_volume_A3": 10.4, "largest_move_of_the_host_A": 0.3, "guest_Bader_charge_e": -0.61, "segregation_energy_eV": -0.01}}, {"form": "in place of Ir, 1.2 Å from the plane (the roomiest site)", "such_places_per_nm2": 15.62, "r²SCAN": {"site_without_the_guest": {"neighbours": "1 O at a mean 2.55 Å, 1 Al at a mean 2.61 Å and 9 Ir at a mean 2.72 Å", "Voronoi_volume_A3": 14.5}, "guest_off_that_site_A": 0.95, "guest_to_neighbours_A": {"Ir": [1.92, 2.06, 2.12, 2.15]}, "guest_Voronoi_volume_A3": 12.6, "largest_move_of_the_host_A": 0.29, "guest_Bader_charge_e": -0.48, "segregation_energy_eV": 0.24}}], "cohesion": {"method": "The cell is parted between its two materials by 13 Å of vacuum, with a dipole correction, and relaxed. The change in the work of separation is the guest's energy on the faces less that in its lowest form at the interface (Rice and Wang's measure), so a positive one strengthens it and a negative one embrittles it. This is ideal brittle parting, with no plasticity, and it matters only as far as the guest gathers there. r²SCAN relaxed 4 of the potential's forms on the faces. The two materials stay joined at the cell's second interface.", "lab_check": "This sort missed its lab check, of the sign of a guest's effect on adhesion. With the guest in the lowest form that counted on either face, r²SCAN (in some cases r²SCAN+rVV10) had the right sign in 12 of 13 cases where it lowers a measured adhesion, and in 6 of 11 where it raises one (3 of 11 before we found values on oxides' faces unsound, and stopped counting them). With the guest kept on the wire's face those were 9 of 13 and 9 of 11. Most of the measurements are loose, and a bare face can be far more reactive than a real one.", "with_the_guest_on_the_face_of_the_wire": {"form": "added, 1.1 Å beyond the outermost plane of the face of Ir", "r²SCAN": {"guest_to_neighbours_A": {"Ir": [1.93, 1.93, 1.93]}, "largest_move_of_the_host_A": 0.11, "guest_Bader_charge_e": -0.49, "change_in_work_function_eV": 0.05, "segregation_energy_eV": -2.43}, "change_in_work_of_separation_eV_per_guest": {"r²SCAN": -2.17, "PBEsol": -2.28, "RPBE": -2.13}, "at_this_coverage": {"r²SCAN": {"J_m2": -0.45, "percent_of_the_clean_work": -36.8}}, "agreement": "The methods agree on the sign. In r²SCAN, PBEsol and RPBE it lowers the work of this parting, which may not be the easiest. They span 0.15 eV, or 7% of the largest."}, "with_the_guest_on_the_face_of_the_other_material": "No value is given. In this cell a guest there can trade electrons with the wire, through the second interface, which it couldn't once they were parted. "}, "structure": {"about": "The lowest form at the interface, relaxed in r²SCAN, in Å, from the guest outwards. The interface is normal to z.", "cell": [[8.156, 4.709, 0.0], [-8.156, 4.709, 0.0], [0.0, 0.0, 22.631]], "atoms": "C 0.00 0.00 0.00; Ir -0.09 -0.04 1.83; Ir 1.50 0.87 -0.85; Ir 0.01 -1.72 -0.88; Ir -1.48 0.87 -0.88; Ir 1.36 -2.29 1.43; Ir -1.31 2.32 1.44; Ir -1.32 -2.40 1.42; Ir -2.74 0.06 1.42; Ir 2.76 -0.02 1.41; Ir 1.36 2.40 1.41; Ir -2.72 -1.57 -0.77; Ir 2.73 -1.57 -0.81; Ir 0.00 3.15 -0.81; Ir -1.36 -0.78 -3.03; Ir 1.37 -0.78 -3.03; Ir 0.01 1.58 -3.03; Al 1.43 0.82 3.56; O -0.05 0.02 4.07; Ir -4.09 0.79 -0.83; Ir 4.10 0.79 -0.83; Ir 2.75 1.59 -3.05; Ir 0.01 -3.17 -3.06; Ir -2.75 1.59 -3.06; Al -2.71 -1.56 3.46; O -1.29 2.29 3.98; O 1.41 -2.26 3.98; O -2.66 0.09 3.99; O -1.29 -2.41 3.99; Ir 4.03 2.33 1.39; Ir 4.02 -2.38 1.39; Ir -0.05 4.68 1.39; O 2.82 -0.08 3.99; O 1.42 2.48 3.99; Ir -2.71 -3.13 -3.01; Ir -4.07 -0.78 -3.01; Ir 2.72 -3.13 -3.01; Ir -1.36 3.92 -3.01; Ir 4.08 -0.78 -3.01; Al 0.02 -1.57 4.90; Ir 0.01 0.00 -5.25; Al 1.38 -3.91 3.45; Al -1.35 0.80 5.17; Ir -5.40 -0.03 1.39; Ir 5.43 0.05 1.39; Ir -5.42 -1.55 -0.83; Ir 5.44 -1.55 -0.78; Al 0.01 3.16 4.88; Ir -1.35 -2.35 -5.25; Ir -2.71 0.01 -5.25; Ir 1.36 -2.35 -5.25; Ir -1.35 2.36 -5.25; Ir 2.73 0.01 -5.25; Ir 1.37 2.36 -5.25; Al 2.74 -1.57 5.15; O 4.00 2.35 3.97; O 4.01 -2.36 3.97; O -1.25 -0.83 6.14; O 1.29 -0.84 6.14; O 0.01 1.70 6.13; Al -4.06 0.80 4.87; Al 4.11 0.80 4.88; Al -1.34 -3.91 5.13; Al 5.45 -1.56 3.45; O -5.36 -0.06 3.97; O 5.50 0.09 3.97; O 0.01 -3.02 6.13; Ir -6.78 0.78 -0.78; Ir 6.80 0.78 -0.83; O -2.80 1.52 6.13; O 2.83 1.53 6.12; Ir -4.06 -2.35 -5.26; Ir 0.01 4.70 -5.26; Ir 4.08 -2.35 -5.26; Al 1.38 0.79 6.98; O -1.25 3.89 6.12; O 1.28 3.88 6.12; O -4.07 -0.66 6.12; O 4.09 -0.67 6.13; Ir -6.79 -0.78 -3.01; Ir -5.43 0.01 -5.25; Ir 5.44 0.01 -5.25; Ir -1.35 0.79 -7.43; Ir 1.37 0.79 -7.43; Al 0.01 -1.56 7.47; Ir 0.01 -1.56 -7.47; Al -5.42 -1.55 5.15; Al -2.71 -1.56 6.97; Ir -2.71 -1.56 -7.43; Ir 2.72 -1.56 -7.43; Al 0.02 3.15 7.46; Ir 0.01 3.14 -7.47; Al 1.38 -3.91 6.97; O -5.32 1.53 6.12; O 5.36 1.52 6.12; O 0.10 0.07 8.31; Ir -1.35 -3.92 -7.43; Ir 1.37 -3.92 -7.43; Al -4.06 0.80 7.45; Ir -4.07 0.79 -7.47; Al 4.09 0.79 7.46; Ir 4.09 0.79 -7.47; O 2.64 0.06 8.31; O 1.38 2.26 8.31; O -2.70 -0.10 8.31; O -1.44 -2.30 8.31; O -1.44 2.41 8.30; O 1.38 -2.46 8.31; Al 5.45 -1.56 6.97; O 8.08 0.01 3.97; Ir -5.43 -1.56 -7.43; Ir 5.45 -1.56 -7.43; Al -1.35 0.79 9.28; O -3.97 -2.29 8.30; O 0.10 -4.64 8.31; O 4.18 -2.28 8.31; Al 1.37 0.79 9.55; Ir 0.01 1.51 -9.63; Ir -1.40 -0.74 -9.63; Ir 1.43 -0.75 -9.63; Al 2.73 -1.56 9.28; O 5.46 -0.10 8.31; O -5.52 0.06 8.30; Al -2.71 -1.56 9.55; Ir -2.65 1.61 -9.63; Ir 2.68 1.61 -9.63; Ir 0.01 -3.20 -9.63; Al -1.35 -3.92 9.28; Al 1.37 -3.92 9.55; Ir -2.65 -3.10 -9.63; Ir 2.68 -3.10 -9.63; Ir -4.07 -0.84 -9.63; Ir 4.09 -0.84 -9.63; O -0.03 1.49 10.44; O -1.40 -0.70 10.44; O 1.46 -0.77 10.44; Al -5.42 -1.56 9.28; O -2.62 1.59 10.44; O 2.68 1.65 10.44; O -0.03 -3.21 10.44; Al 0.01 -1.56 10.96; Al 5.45 -1.56 9.55; O 2.68 -3.06 10.44; O -2.62 -3.12 10.44; O 4.05 -0.86 10.44; O -4.10 -0.86 10.44; Al 0.01 3.15 10.96; Al -4.07 0.79 10.96; Al 4.09 0.79 10.96; Ir -6.73 -0.75 -9.63; Ir 6.75 -0.74 -9.63; O -6.69 -0.77 10.44; O 6.75 -0.70 10.44"}, "run_times": ["relaxations with the learned potential PET-MAD, which propose the guest's sites, 3 runs (108 to 152 atoms): 80 to 506 s each on 16 vCPUs (AMD EPYC).", "r²SCAN relaxation, 16 runs (108 to 153 atoms): 135 to 981 s each on 8 vCPUs (AMD EPYC, Intel Xeon).", "r²SCAN single point, with a search for lower electronic states, in the DFT code, 9 runs (108 to 153 atoms): 302 to 1,668 s each on 16 vCPUs (AMD EPYC, Intel Xeon).", "r²SCAN single point, with a search for lower electronic states, in the DFT code, 6 runs (108 to 153 atoms): 42 to 226 s each on one H200.", "PBEsol stresses of the perfect crystal, for its lattice, in the DFT code (1 atoms): 5 s on 16 vCPUs (AMD EPYC).", "PBEsol single point, with a search for lower electronic states, in the DFT code, 2 runs (109 to 152 atoms): 152 to 595 s each on 16 vCPUs (AMD EPYC).", "PBEsol single point, with a search for lower electronic states, in the DFT code, 6 runs (108 to 153 atoms): 22 to 55 s each on one H200.", "RPBE stresses of the perfect crystal, for its lattice, in the DFT code (1 atoms): 5 s on 16 vCPUs (AMD EPYC).", "RPBE single point, with a search for lower electronic states, in the DFT code, 2 runs (109 to 152 atoms): 151 to 529 s each on 16 vCPUs (AMD EPYC, Intel Xeon).", "RPBE single point, with a search for lower electronic states, in the DFT code (108 atoms): 30 s on one H100.", "RPBE single point, with a search for lower electronic states, in the DFT code, 5 runs (152 to 153 atoms): 25 to 68 s each on one H200.", "r²SCAN relaxation (152 atoms): 748 s on 16 vCPUs (Intel Xeon).", "r²SCAN relaxation, 7 runs (152 to 153 atoms): 16 to 22 s each on one H200."]}